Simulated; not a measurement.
{"formula": "Co7Ni3", "space_group": "Amm2", "property": "plasma frequency and Fermi velocity", "method": {"name": "r²SCAN", "program": "The DFT code and BoltzTraP2 26.3.1", "known_error": "In our tests on 28 metals, its plasma frequencies missed the measured ones by 13% in the median and were mostly too high, most of all in the magnets Fe and FeSn, at 1.7 and 2.6 times the measured."}, "notes": ["BoltzTraP2 interpolated the bands from 837 irreducible k-points. The sums over the Fermi surface are at 300 K, without spin–orbit coupling. The plasma frequency is Drude's, unscreened. All electrons are taken to have one mean free path λ, which isn't calculated. Correlations that make electrons heavier are left out.", "These are the figures of the magnetic order that is given, and can change much with that order.", "The remaining notes are on the crystal's structure and ground state.", "r²SCAN puts the magnetic metals Cr, Fe and Co too low in energy beside many of their compounds, so one that has been made can seem unstable, most of all where that element is among its competing phases.", "r²SCAN can give a metal moments that are too large, or that the real one lacks, and can choose the wrong order."], "values": {"plasma_frequency_eV": 6.58, "rms_fermi_velocity_1e5_m_per_s": 4.95, "resistivity_times_mean_free_path_1e-16_ohm_m2": 7.69, "lowest_plasma_frequency_eV": 6.47, "highest_plasma_frequency_eV": 6.69, "resistivity_times_mean_free_path_along_best_axis_1e-16_ohm_m2": 7.1, "resistivity_times_mean_free_path_along_worst_axis_1e-16_ohm_m2": 9.05, "spin_polarisation_of_current_percent": 62}, "structure": {"cell": {"a": 3.536, "b": 3.542, "c": 17.067}, "sites": [["Co", "2a", 0, 0, 0], ["Co", "2a", 0, 0, 0.2009], ["Co", "2a", 0, 0, 0.4008], ["Co", "2a", 0, 0, 0.6006], ["Co", "2b", 0.5, 0, 0.0999], ["Co", "2b", 0.5, 0, 0.3013], ["Co", "2b", 0.5, 0, 0.7013], ["Ni", "2a", 0, 0, 0.8019], ["Ni", "2b", 0.5, 0, 0.4995], ["Ni", "2b", 0.5, 0, 0.9006]], "relaxed_in": "r²SCAN", "starting_structure": "a calculated one from the Alexandria database"}, "ground_state": {"method": "r²SCAN", "program": "dft", "energy_above_hull_meV_per_atom": 22, "magnetic_order": "ferromagnetic"}, "notes_on_the_results": {"notes": ["The plasma frequency is 6.69 eV along b, 6.57 along a and 6.47 along c, with a root mean square of 6.58.", "The resistivity times λ is 7.10 × 10⁻¹⁶ Ω m² along a, 7.21 along b and 9.05 along c, with a harmonic mean of 7.69.", "The mean plasma frequency is 5.92 eV for the majority spin and 2.87 eV for the minority spin, which add in squares. In these sums the two spins have 0.13 and 0.59 states per eV and atom, with root-mean-square velocities of 10.5 and 2.38 × 10⁵ m/s. With one relaxation time, the current's spin polarisation is 62%, in favour of the majority spin."]}, "run_times": {"this_property": ["r²SCAN single point with band energies, 7 runs (10 atoms, 800 k-points, spin-polarised): from 45 s (bands at 135 k-points) to 58 s (bands at 320 k-points) on 16 vCPUs (AMD EPYC), summing to 6.3 min.", "BoltzTraP2, band interpolation and Boltzmann transport, 3 runs (10 atoms): from 47 s (26 bands, 135 irreducible k-points) to 54 s (29 bands, 330 irreducible k-points) on 4 vCPUs (AMD EPYC), summing to 2.5 min.", "Together these used 1.8 vCPU-hours."]}}